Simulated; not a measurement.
{"formula": "Na2Te", "space_group": "Fm-3m", "property": "an error bar on a formation energy", "method": {"name": "BEEF-vdW's ensemble, starting from the crystal as relaxed in r²SCAN+rVV10", "program": "VASP 6.6.1", "settings": {"compare": "elements"}, "run_in": "BEEF-vdW", "as_run": ["Energies in BEEF-vdW, by VASP. Each spread is one standard deviation over its ensemble of functionals, with the structures and densities held.", "The crystal was relaxed again in BEEF-vdW, and its volume grew by 4.7%."], "by_quantity": ["formation energy: BEEF-vdW, with its ensemble's spread"], "in_general": "The crystal, its elements and competing phases are relaxed in BEEF-vdW, a trained functional with an ensemble of variants (Wellendorff et al., 2012). Of our 124 nonmagnetic compounds, 65% had a measured enthalpy within one spread. BEEF-vdW's formation enthalpies were 0.18 eV per atom too shallow for insulators, 0.12 for carbides, nitrides and borides, and about right for intermetallics. The spread misses errors that all variants share, as in NiO. VASP gives the energies, their parts, forces and stresses, and ASE makes the ensemble's members from the parts. Our own scripts step the structures to their minima, take differences between phases, and work out the members' spread and shares."}, "notes": ["Energies in BEEF-vdW, by VASP. Each spread is one standard deviation over its ensemble of functionals, with the structures and densities held.", "It wasn't set against any competing phase."], "structure": {"cell": {"a": 7.239}, "sites": [["Na", "8c", 0.25, 0.25, 0.25], ["Te", "4a", 0, 0, 0]], "relaxed_in": "r²SCAN+rVV10", "starting_structure": "a measured one from the Crystallography Open Database"}, "values": {"formation_energy_in_BEEF-vdW_in_eV_per_atom": -0.961, "spread_of_the_formation_energy_over_BEEF-vdW's_ensemble_in_eV_per_atom": 0.112}, "notes_on_the_results": {"notes": ["The crystal was relaxed again in BEEF-vdW, and its volume grew by 4.7%.", "Formation energy: −0.961 eV per atom, with a spread of 0.112, from bcc Na (space group Im-3m) and trigonal Te (space group P3_121)."], "on_the_method": {"uncertainty_of_the_calculation": {"formation energy": "0.11 eV per atom"}}}, "run_times": {"this_calculation": ["VASP, BEEF-vdW single point, 2 runs (3 atoms): 9 s (4×4×4 k-mesh, light settings) and 20 s (6×6×6 k-mesh) on 16 vCPUs (Intel Xeon).", "The learned potential PET-OMat, finite-difference Hessian to precondition DFT's relaxation (3 atoms): 10 s on 4 vCPUs (AMD EPYC).", "VASP, BEEF-vdW relaxation (3 atoms, 4×4×4 k-mesh, 3 steps): 35 s on 16 vCPUs (Intel Xeon).", "VASP, BEEF-vdW single point with its error ensemble, 3 runs: from 9 s (1 atom, 15×15×15 k-mesh) to 15 s (3 atoms, 6×6×6 k-mesh) on 16 vCPUs, summing to 37 s.", "Together these used 28 vCPU-minutes."]}}